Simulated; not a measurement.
{"formula": "Fr2PoBr4Cl2", "space_group": "I4/mmm", "property": "refractive index and optical absorption", "method": {"name": "r²SCAN+rVV10 by independent particles, moved to HSE06's gap, without excitons, local fields, phonons or spin–orbit coupling", "program": "dft", "known_error": "In our tests on 54 crystals with direct gaps over 1.2 eV, it missed the refractive index measured below the gap by 3% on average, while Abbe numbers were about a quarter too high, and absorption near the edge was often only half the measured."}, "notes": ["The onsets share the error of HSE06's gap. We have no test against measurement on compounds of Po or At, and in our tests on 56 of Tl, Pb or Bi, HSE06 without spin–orbit coupling missed the measured gap by 0.5 eV on average, and was usually too wide.", "Coordinates of k are in the reciprocal axes of the conventional cell.", "The remaining notes are on the crystal's structure and ground state.", "Nearly all the compounds of Fr and Po from which the hull is built are copies of like elements' compounds, so a missing competing phase is likelier than usual.", "Without spin–orbit coupling, the gap in r²SCAN+rVV10 of a compound of Pb, Bi or Po can be far wider than the real one, as it is in PbTe and Bi₂Te₃.", "With spin–orbit coupling a gap in r²SCAN+rVV10 is usually too narrow, so it needn't be nearer the real one than the gap without."], "caution": "Some of these results are doubtful; see the notes after them.", "values": {"refractive_index_at_long_wavelengths": 2.06, "electronic_permittivity": 4.23, "refractive_index_at_589_nm": 2.16, "refractive_index_at_589_nm_by_polarisation": {"across c": 2.22, "along c": 2.05}, "birefringence_at_long_wavelengths": 0.12, "birefringence_at_589_nm": 0.17, "abbe_number": 12, "onset_of_direct_absorption_at_1_per_μm_eV": 3.68, "onset_above_band_gap_eV": 0.35, "onset_of_direct_absorption_at_10_per_μm_eV": 3.75, "direct_absorption_at_589_nm_per_μm": 0, "efficiency_of_an_ideal_solar_cell_0.5_μm_thick_by_direct_absorption_percent": 0.6}, "structure": {"cell": {"a": 7.696, "c": 10.942}, "sites": [["Fr", "4d", 0, 0.5, 0.25], ["Po", "2a", 0, 0, 0], ["Br", "8h", 0.2543, 0.2543, 0], ["Cl", "4e", 0, 0, 0.2393]], "relaxed_in": "r²SCAN+rVV10", "starting_structure": "a guess, made by putting other elements into another crystal's structure, with its cell estimated from like compounds, by learned potentials and a fit to DFT's volumes"}, "ground_state": {"method": "r²SCAN+rVV10", "program": "dft", "energy_above_hull_meV_per_atom": 4, "magnetic_order": "none"}, "notes_on_the_results": {"notes": ["Every transition is moved up by 0.46 eV, which makes the least direct gap 3.68 eV, as in HSE06. The band gap in HSE06 is 3.33 eV, and without phonons nothing is absorbed between the two.", "The transition across r²SCAN+rVV10's least direct gap, at the zone-boundary point k = (0.5, 0, 0.5), is allowed: its Kane energy 2|p|²/m is 1.94 eV, as a mean over polarisations (2.6 across c and 0.53 along c). Another strong transition lies only 0.12 eV higher, and isn't counted.", "Up to 11 eV, the mean ε₂, smoothed by 0.1 eV, has peaks of 6.4 at 4.8 eV and 4.5 at 9.2 eV.", "Spin–orbit coupling, which is left out, narrows the least direct gap by 0.89 eV, and may move the onsets by as much. A solar cell's efficiency could be far from this one."]}, "run_times": {"this_property": ["HSE06 single point with band energies (9 atoms, 3×3×3 k-mesh, bands at 5 k-points): 17 s on 16 vCPUs (Intel Xeon).", "r²SCAN+rVV10 single point with independent-particle optics, 2 runs (9 atoms, 75 k-points): 28 s (1 k-point for the optics, 23 empty bands) and 3.2 min (56 empty bands, k·p interpolation between the k-points) on 4 vCPUs (Intel Xeon).", "Together these used 19 vCPU-minutes."]}}